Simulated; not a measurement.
{"formula": "Mn3Fe", "space_group": "Amm2", "property": "magnetic ground state among collinear orders", "method": {"name": "r²SCAN", "program": "dft", "known_error": "On metals of V to Ni other than oxides and halides in our tests, it told rightly whether a magnet has a net moment or is an antiferromagnet in 82 of 96, made strong magnets' net moments 14% too large on average, and gave moments to 13 of 22 that have no magnetic order. Its competing phases and elements may have used any of our builds. Put on one zero, their energies agreed within 0.13 meV per atom in nine of ten, but about one magnetic run in fifty ended in another state."}, "notes": ["The moments are spins alone, and a site's is that within a sphere whose radius is about 0.4 of its atom's shortest bond.", "A label such as Mn1 counts that element's sites, in the structure's order.", "r²SCAN puts the magnetic metals Cr, Fe and Co too low in energy beside many of their compounds, so one that has been made can seem unstable, most of all where that element is among its competing phases.", "Plain r²SCAN's moments in the antiferromagnetic metals that we tested were about right where the measured ones are large, but 1 to 2 μB too high where those are about 2 μB or less. Plain r²SCAN also gives moments, small or large, to many metals that have no magnetic order.", "r²SCAN's large moments on Mn made several metals' volumes over 5% too large in our tests."], "caution": "Some of these results are doubtful; see the notes after them.", "structure": {"cell": {"a": 8.544, "b": 2.651, "c": 4.699}, "sites": [["Mn", "2a", 0, 0, 0], ["Mn", "4c", 0.2605, 0, 0.3673], ["Fe", "2b", 0.5, 0, 0.0431]], "relaxed_in": "r²SCAN", "starting_structure": "a calculated one from the Alexandria database"}, "values": {"magnetic_order": "antiferromagnetic", "kind_of_order_is_decided_in_this_method": true, "net_moment_μB_per_formula_unit": 0.0, "site_moments_μB": {"Mn1": [3.64, -3.64], "Mn2": [3.45, -3.45], "Fe": [2.25, -2.25]}, "list_of_orders": [{"order": "the ground state's order (spins opposed in 2/3 of the Fe–Mn2 pairs at 2.57 Å and 2/3 of the Mn1–Mn2 pairs at 2.71 Å)", "energy_meV_per_magnetic_atom": -72}, {"order": "spins opposed in none of the Fe–Mn2 pairs at 2.57 Å and all of the Mn1–Mn2 pairs at 2.71 Å (3.0 μB on Fe)", "energy_meV_per_magnetic_atom": -21}, {"order": "parallel spins (3.0 μB on Fe)", "energy_meV_per_magnetic_atom": 0}, {"order": "spins opposed in all of the Fe–Mn2 pairs at 2.57 Å and all of the Mn1–Mn2 pairs at 2.71 Å", "energy_meV_per_magnetic_atom": 74}, {"order": "Fe opposed to Mn (spins opposed in all of the Fe–Mn2 pairs at 2.57 Å and none of the Mn1–Mn2 pairs at 2.71 Å)", "energy_meV_per_magnetic_atom": 79}]}, "ground_state": {"method": "r²SCAN", "program": "dft", "energy_above_hull_meV_per_atom": 150}, "notes_on_the_results": {"notes": ["By their coarse meshes of k-points, the list's energies can be several meV off.", "The crystal's relaxation began in space group P-6m2 with 4 atoms in the primitive cell, and didn't keep that symmetry.", "Another structure of this formula, one built by analogy with a form of FeNi₃, in space group P4/mmm, lies 101 meV per atom below the crystal.", "Spins are parallel out to 2.55 Å, and opposed in all of the Fe–Mn2 pairs at 2.57 Å and in none of the Fe–Fe pairs at 2.65 Å. The spins form alternating (010) layers, 1.3 Å apart. In the usual hexagonal axes of the undistorted crystal, they are (110) layers.", "This is the lowest state found from 23 collinear starts. The list's distances and energies, per Mn or Fe atom, are from rougher runs with fewer k-points, on one structure from earlier in the search, far from the final one. With the two compared states relaxed and with the full k-points, this state lies 31 meV per Mn or Fe atom below the state that parallel spins led to. Some spins of a parallel start turned over by themselves, so there is no relaxed parallel state to compare with. The list leaves out further states, from +19.8 up."]}}